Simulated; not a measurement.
{"formula": "MnCu6Sn", "space_group": "Amm2", "property": "relaxed structure and formation energy", "method": {"name": "r²SCAN", "program": "dft", "known_error": "On magnetic metals in our tests, it missed measured formation enthalpies by 0.08 eV per atom and volumes by 2% on average. Its competing phases and elements may have used any of our builds. Put on one zero, their energies agreed within 0.13 meV per atom in nine of ten, but about one magnetic run in fifty ended in another state."}, "notes": ["A learned potential took the relaxation's first steps, and DFT finished it. No distortion of lower symmetry was looked for, except any that an order of spins or orbitals brings, so the crystal may be unstable against one.", "The values with spin–orbit coupling rest on a further run, with no atom moved and the spins started along c. All the others leave it out.", "The hull is built from a list of measured and predicted phases of these elements, in the same method. Most of those were relaxed by a learned potential and then loosely by DFT, which in a few left the potential's cell as it was.", "In our tests the cohesive energies of 22 transition metals missed by 0.4 eV per atom on average, and a compound carries its elements' errors in proportion.", "The states at the Fermi level are averaged over about 0.1 eV.", "A label such as Cu1 counts that element's sites, in the structure's order.", "The formation energy is relative to antiferromagnetic δ-Mn (lower in r²SCAN than its usual form), fcc Cu and grey Sn.", "Our list of phases has no other structure of this formula, so none was compared.", "r²SCAN puts grey tin, the reference for Sn, about 0.1 eV per atom too far below white tin, the metal (against the real difference in Mehl et al., arXiv:2010.07168). So a metal's formation energy can be about 0.1 eV too high for each Sn atom, as our fit to measured intermetallics also finds, with a wide scatter. That changes its energy above the hull only where elemental Sn is a competing phase.", "r²SCAN can give a metal moments that are too large, or that the real one lacks, and can choose the wrong order."], "values": {"formation_energy_eV_per_atom": 0.036, "energy_above_hull_meV_per_atom": 69, "cohesive_energy_eV_per_atom": 3.7, "band_gap_eV": 0.0, "states_at_fermi_level_per_eV_per_atom": 0.29, "unenhanced_sommerfeld_coefficient_mJ_per_K2_per_mol_of_atoms": 0.68, "density_g_per_cm3": 8.69, "volume_Å3_per_atom": 13.25, "magnetic_order": "antiferromagnetic", "kind_of_order_is_decided_in_this_method": true, "net_moment_μB_per_formula_unit": 0.0, "formation_energy_with_spin_orbit_eV_per_atom": 0.037, "band_gap_with_spin_orbit_eV": 0.0, "states_at_fermi_level_with_spin_orbit_per_eV_per_atom": 0.29, "dimensions_of_bonding": 3, "is_polar": true, "nearest_neighbours_Å": {"Cu–Cu": 2.49, "Cu–Sn": 2.59, "Mn–Cu": 2.61}, "neighbours": {"Mn": "12 Cu at 2.61 to 2.97 Å and 2 Sn at 3.10 Å", "Cu1": "8 Cu (4 at 2.51, 2 at 2.54 and 2 at 2.69 Å), 2 Sn at 2.74 Å and 2 Mn at 2.97 Å [distorted anticuboctahedron]", "Cu2": "8 Cu (4 at 2.51, 2 at 2.61 and 2 at 2.62 Å), 2 Mn at 2.69 Å and 2 Sn at 2.97 Å [distorted anticuboctahedron]", "Cu3": "7 Cu at 2.49 to 2.69 Å, 2 Mn at 2.61 and 2.63 Å and 2 Sn at 2.72 Å", "Cu4": "7 Cu at 2.51 to 2.68 Å, 2 Sn at 2.59 and 2.65 Å and 2 Mn at 2.69 Å", "Sn": "12 Cu at 2.59 to 2.97 Å and 2 Mn at 3.10 Å"}, "lowest_mixture_of_other_formulas": [{"formula": "Cu", "share_of_atoms": 0.625}, {"formula": "MnCuSn", "space_group": "F-43m", "share_of_atoms": 0.375, "formation_energy_eV_per_atom": -0.088, "structure_is_from": "our own calculations"}], "energy_above_that_mixture_meV_per_atom": 69}, "structure": {"cell": {"a": 4.181, "b": 5.911, "c": 8.581}, "sites": [["Mn", "2a", 0, 0, 0], ["Cu", "2a", 0, 0, 0.4722], ["Cu", "2b", 0.5, 0, 0.8024], ["Cu", "4d", 0, 0.2108, 0.7305], ["Cu", "4e", 0.5, 0.2177, 0.5359], ["Sn", "2b", 0.5, 0, 0.2664]], "relaxed_in": "r²SCAN", "before_relaxation": {"source": "a calculated one from the Alexandria database", "space_group": "Amm2", "cell": {"a": 4.172, "b": 6.171, "c": 8.481}, "sites": [["Mn", "2a", 0, 0, 0], ["Cu", "2a", 0, 0, 0.4646], ["Cu", "2b", 0.5, 0, 0.7986], ["Cu", "4d", 0, 0.2072, 0.7271], ["Cu", "4e", 0.5, 0.2157, 0.526], ["Sn", "2b", 0.5, 0, 0.253]]}}, "notes_on_the_results": {"notes": ["Its electrons could fill whole bands, but these overlap the next by at least 1.67 eV."]}, "run_times": {"relaxation_and_ground_state": ["The learned potential PET-OMat, first guess at the structure, which DFT may not use (8 atoms): 8 s on 4 vCPUs (Intel Xeon).", "r²SCAN single point, 5 runs (8 atoms, spin-polarised): from 21 s (90 k-points) to 51 s (512 k-points, light settings) on 4 vCPUs, summing to 3.1 min.", "r²SCAN single point, 7 runs (spin-polarised): from 13 s (16 atoms, 240 k-points, light settings) to 73 s (16 atoms, 500 k-points) on 16 vCPUs, summing to 4.4 min.", "r²SCAN relaxation, 3 runs (spin-polarised, 5 steps): from 23 s (8 atoms, 864 k-points) to 48 s (16 atoms, 500 k-points) on 16 vCPUs, summing to 96 s.", "r²SCAN single point (16 atoms, 500 k-points, spin-polarised): 8.0 min on 32 vCPUs (Intel Xeon).", "r²SCAN relaxation (16 atoms, 500 k-points, spin-polarised, 4 steps): 20 min on 32 vCPUs (Intel Xeon).", "r²SCAN single point with band energies (16 atoms, 500 k-points, bands at 195 k-points, spin-polarised): 61 s on 16 vCPUs (AMD EPYC).", "r²SCAN single point with density of states (16 atoms, 5×5×5 k-mesh, 10×10×10 k-mesh for the density of states, spin-polarised): 31 s on 16 vCPUs (AMD EPYC).", "r²SCAN+SOC single point with density of states (16 atoms, 5×5×5 k-mesh, 10×10×10 k-mesh for the density of states): 63 s on 16 vCPUs (AMD EPYC).", "Together these used 18 vCPU-hours."]}}